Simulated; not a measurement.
{"series": "Ions by the loss of CH2F from fluoroethanes, in the gas", "what_changes": "the number and places of the fluorines", "about": "These values are gathered from the members' own records, and the series may have further members that aren't given here. A pair of members is compared in the methods that have both. The methods disagree on it if two put it in opposite orders, each by more than any stated margin, and it's otherwise too close to tell if one is within that margin. Signs are counted likewise. A percentage is null where the mean size is within the margin. Agreement between methods doesn't show that they're right.", "quantities": [{"quantity": "the threshold at 0 K of dissociative ionisation, in eV", "methods_and_checks": ["A threshold is the least energy that an electron has to bring for the parts at rest, with no barrier or resonance calculated, and a negative one means that the step gives out energy. Single points in PySCF, in a triple-zeta basis with diffuse functions (quadruple zeta for CCSD(T)), on ωB97X-D3(BJ) structures, with a shared spin–orbit shift and, unless the value is vertical, zero-point energy. A member may never have been made. Each ion has the lowest form that any start reached. Other isomers weren't searched for, and may lie lower. The check that follows covers only the members that are marked as within it. On 16 measured thresholds of dissociative ionisation (of halomethanes, three hydrides and three carbonyls), ωB97M-V is off by a mean of 0.25 eV (2.1%), which passes the limit of 3% that was set beforehand, as do its trends."], "members": [{"member": "e⁻ + CH2FCH2F → CH2F⁺ + CH2F + 2 e⁻", "note": "It's within the check.", "ωB97M-V": 12.88, "PBE0-D3(BJ)": 12.94, "r²SCAN-D4": 12.83, "B2GP-PLYP-D3(BJ)": 12.84, "CCSD(T)": 12.92}, {"member": "e⁻ + CH2FCHF2 → CHF2⁺ + CH2F + 2 e⁻", "note": "It's within the check.", "ωB97M-V": 12.6, "PBE0-D3(BJ)": 12.6, "r²SCAN-D4": 12.45, "B2GP-PLYP-D3(BJ)": 12.59, "CCSD(T)": 12.68}, {"member": "e⁻ + CH2FCF3 → CF3⁺ + CH2F + 2 e⁻", "note": "It's within the check.", "ωB97M-V": 13.11, "PBE0-D3(BJ)": 13.04, "r²SCAN-D4": 12.92, "B2GP-PLYP-D3(BJ)": 13.1, "CCSD(T)": 13.22}], "agreement": {"margin": 0.05, "all methods": {"on_each_member's_sign": {"agree": 3, "disagree": 0}, "on_each_pair's_order": {"agree": 3, "disagree": 0}}, "PBE0-D3(BJ) against ωB97M-V": {"on_each_member's_sign": {"agree": 3, "disagree": 0}, "on_each_pair's_order": {"agree": 3, "disagree": 0}, "mean_difference": -0.00333, "mean_absolute_difference_as_percent_of_the_mean_size": 0.3, "mean_absolute_difference_in_changes_between_members_as_percent_of_their_mean_size": 25.5}, "r²SCAN-D4 against ωB97M-V": {"on_each_member's_sign": {"agree": 3, "disagree": 0}, "on_each_pair's_order": {"agree": 3, "disagree": 0}, "mean_difference": -0.13, "mean_absolute_difference_as_percent_of_the_mean_size": 1.0, "mean_absolute_difference_in_changes_between_members_as_percent_of_their_mean_size": 27.5}, "B2GP-PLYP-D3(BJ) against ωB97M-V": {"on_each_member's_sign": {"agree": 3, "disagree": 0}, "on_each_pair's_order": {"agree": 3, "disagree": 0}, "mean_difference": -0.02, "mean_absolute_difference_as_percent_of_the_mean_size": 0.2, "mean_absolute_difference_in_changes_between_members_as_percent_of_their_mean_size": 5.9}, "CCSD(T) against ωB97M-V": {"on_each_member's_sign": {"agree": 3, "disagree": 0}, "on_each_pair's_order": {"agree": 3, "disagree": 0}, "mean_difference": 0.0767, "mean_absolute_difference_as_percent_of_the_mean_size": 0.6, "mean_absolute_difference_in_changes_between_members_as_percent_of_their_mean_size": 13.7}}}, {"quantity": "the threshold at 0 K of dissociative attachment, with the electron on what remains, in eV", "methods_and_checks": ["A threshold is the least energy that an electron has to bring for the parts at rest, with no barrier or resonance calculated, and a negative one means that the step gives out energy. Single points in PySCF, in a triple-zeta basis with diffuse functions (quadruple zeta for CCSD(T)), on ωB97X-D3(BJ) structures, with a shared spin–orbit shift and, unless the value is vertical, zero-point energy. A member may never have been made. Each ion has the lowest form that any start reached. Other isomers weren't searched for, and may lie lower. Thresholds of attachment aren't checked against measurements."], "members": [{"member": "e⁻ + CH2FCH2F → CH2F⁻ + CH2F", "ωB97M-V": 3.71, "PBE0-D3(BJ)": 3.77, "r²SCAN-D4": 3.58, "B2GP-PLYP-D3(BJ)": 3.73, "CCSD(T)": 3.73}, {"member": "e⁻ + CH2FCHF2 → CHF2⁻ + CH2F", "ωB97M-V": 3.25, "PBE0-D3(BJ)": 3.34, "r²SCAN-D4": 3.16, "B2GP-PLYP-D3(BJ)": 3.28, "CCSD(T)": 3.3}, {"member": "e⁻ + CH2FCF3 → CF3⁻ + CH2F", "ωB97M-V": 2.36, "PBE0-D3(BJ)": 2.46, "r²SCAN-D4": 2.29, "B2GP-PLYP-D3(BJ)": 2.38, "CCSD(T)": 2.42}], "agreement": {"margin": 0.05, "all methods": {"on_each_member's_sign": {"agree": 3, "disagree": 0}, "on_each_pair's_order": {"agree": 3, "disagree": 0}}, "PBE0-D3(BJ) against ωB97M-V": {"on_each_member's_sign": {"agree": 3, "disagree": 0}, "on_each_pair's_order": {"agree": 3, "disagree": 0}, "mean_difference": 0.0833, "mean_absolute_difference_as_percent_of_the_mean_size": 2.7, "mean_absolute_difference_in_changes_between_members_as_percent_of_their_mean_size": 3.0}, "r²SCAN-D4 against ωB97M-V": {"on_each_member's_sign": {"agree": 3, "disagree": 0}, "on_each_pair's_order": {"agree": 3, "disagree": 0}, "mean_difference": -0.0967, "mean_absolute_difference_as_percent_of_the_mean_size": 3.1, "mean_absolute_difference_in_changes_between_members_as_percent_of_their_mean_size": 4.4}, "B2GP-PLYP-D3(BJ) against ωB97M-V": {"on_each_member's_sign": {"agree": 3, "disagree": 0}, "on_each_pair's_order": {"agree": 3, "disagree": 0}, "mean_difference": 0.0233, "mean_absolute_difference_as_percent_of_the_mean_size": 0.8, "mean_absolute_difference_in_changes_between_members_as_percent_of_their_mean_size": 0.7}, "CCSD(T) against ωB97M-V": {"on_each_member's_sign": {"agree": 3, "disagree": 0}, "on_each_pair's_order": {"agree": 3, "disagree": 0}, "mean_difference": 0.0433, "mean_absolute_difference_as_percent_of_the_mean_size": 1.4, "mean_absolute_difference_in_changes_between_members_as_percent_of_their_mean_size": 3.0}}}, {"quantity": "the threshold at 0 K of dissociative attachment, with the electron on what is lost, in eV", "methods_and_checks": ["A threshold is the least energy that an electron has to bring for the parts at rest, with no barrier or resonance calculated, and a negative one means that the step gives out energy. Single points in PySCF, in a triple-zeta basis with diffuse functions (quadruple zeta for CCSD(T)), on ωB97X-D3(BJ) structures, with a shared spin–orbit shift and, unless the value is vertical, zero-point energy. A member may never have been made. Each ion has the lowest form that any start reached. Other isomers weren't searched for, and may lie lower. Thresholds of attachment aren't checked against measurements."], "members": [{"member": "e⁻ + CH2FCHF2 → CHF2 + CH2F⁻", "ωB97M-V": 3.79, "PBE0-D3(BJ)": 3.8, "r²SCAN-D4": 3.64, "B2GP-PLYP-D3(BJ)": 3.78, "CCSD(T)": 3.82}, {"member": "e⁻ + CH2FCF3 → CF3 + CH2F⁻", "ωB97M-V": 3.98, "PBE0-D3(BJ)": 3.95, "r²SCAN-D4": 3.8, "B2GP-PLYP-D3(BJ)": 3.94, "CCSD(T)": 3.99}], "agreement": {"margin": 0.05, "all methods": {"on_each_member's_sign": {"agree": 2, "disagree": 0}, "on_each_pair's_order": {"agree": 1, "disagree": 0}}, "PBE0-D3(BJ) against ωB97M-V": {"on_each_member's_sign": {"agree": 2, "disagree": 0}, "on_each_pair's_order": {"agree": 1, "disagree": 0}, "mean_difference": -0.01, "mean_absolute_difference_as_percent_of_the_mean_size": 0.5, "mean_absolute_difference_in_changes_between_members_as_percent_of_their_mean_size": 21.1}, "r²SCAN-D4 against ωB97M-V": {"on_each_member's_sign": {"agree": 2, "disagree": 0}, "on_each_pair's_order": {"agree": 1, "disagree": 0}, "mean_difference": -0.165, "mean_absolute_difference_as_percent_of_the_mean_size": 4.2, "mean_absolute_difference_in_changes_between_members_as_percent_of_their_mean_size": 15.8}, "B2GP-PLYP-D3(BJ) against ωB97M-V": {"on_each_member's_sign": {"agree": 2, "disagree": 0}, "on_each_pair's_order": {"agree": 1, "disagree": 0}, "mean_difference": -0.025, "mean_absolute_difference_as_percent_of_the_mean_size": 0.6, "mean_absolute_difference_in_changes_between_members_as_percent_of_their_mean_size": 15.8}, "CCSD(T) against ωB97M-V": {"on_each_member's_sign": {"agree": 2, "disagree": 0}, "on_each_pair's_order": {"agree": 1, "disagree": 0}, "mean_difference": 0.02, "mean_absolute_difference_as_percent_of_the_mean_size": 0.5, "mean_absolute_difference_in_changes_between_members_as_percent_of_their_mean_size": 10.5}}}]}